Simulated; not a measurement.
{"formula": "CsK(BH4)2", "space_group": "R-3m", "property": "orbital make-up of the electronic states", "method": {"name": "r²SCAN, with Löwdin's projections of the states", "program": "our DFT code", "known_error": "In our tests on 61 crystals, our DFT code and VASP agreed within 0.05 eV on a centre and 1 point on a share nine times in ten, but another choice of orbitals often changes a share by 10 to 60% of itself, and typically moves a centre by 0.1 eV, or by 0.3 for an early metal's d and 0.7 for a metal's p."}, "notes": ["Our DFT code projects the states on free atoms' orbitals, made orthogonal by Löwdin's method, and our own script averages over energy, so counts and shares are approximate.", "A shell's centre is the mean energy of the middle 80% of its filled states, over all its element's atoms, and its marks are the means around their 10% and 90% points. Its count includes its share of the bonds, so a formally empty shell has one too.", "Energies are from the valence-band top, and states are counted down to −12 eV, or −17 for Cs 5p, K 3p and B 2p. A shell may have gaps between its marks, so its centre is a mean and needn't be a level. Weight in a distant band can pull a mark far out, and the centre too.", "The shares of the highest filled and the lowest empty state are means over any states that are degenerate with them. Those within 0.3 eV can differ, since a flatter band nearby can outweigh that state.", "The empty d shell of Cs isn't projected on, so the other atoms' shares take in part of that weight.", "These states are calculated without spin–orbit coupling, which would split Cs 5p.", "The remaining notes are on the crystal's structure and ground state.", "The gap in r²SCAN is typically 20 to 30% too narrow, by our tests."], "caution": "Some of these results are doubtful; see the notes after them.", "structure": {"cell": {"a": 4.961, "c": 23.698}, "sites": [["Cs", "3a", 0, 0, 0], ["K", "3b", 0, 0, 0.5], ["B", "6c", 0, 0, 0.2392], ["H", "6c", 0, 0, 0.1875], ["H", "18h", 0.1342, 0.8658, 0.2568]], "relaxed_in": "r²SCAN", "starting_structure": "a calculated one, made by putting other elements into a structure from the Materials Project or the Crystallography Open Database and relaxing it with the learned potential PET-OMat"}, "values": {"filled_shells": {"Cs 5p": {"electrons_per_atom": 6.0, "centre_eV": -5.57, "lower_mark_eV": -6.3, "upper_mark_eV": -4.8}, "K 3p": {"electrons_per_atom": 6.0, "centre_eV": -10.8, "lower_mark_eV": -10.8, "upper_mark_eV": -10.8}, "B 2p": {"electrons_per_atom": 2.8, "centre_eV": -0.47, "lower_mark_eV": -0.9, "upper_mark_eV": -0.2}, "H 1s": {"electrons_per_atom": 1.0, "centre_eV": -1.64, "lower_mark_eV": -6.2, "upper_mark_eV": -0.2}}, "shares_within_0.3_eV_of_the_valence_band_top_percent": {"H 1s": 51, "B 2p": 47, "the rest": 3}, "shares_within_0.3_eV_of_the_conduction_band_bottom_percent": {"B 2p": 24, "H 1s": 17, "the rest": 58}, "shares_of_the_highest_filled_state_percent": {"H 1s": 51, "B 2p": 46, "the rest": 3}, "shares_of_the_lowest_empty_state_percent": {"B 2p": 26, "H 1s": 18, "the rest": 56}}, "ground_state": {"method": "r²SCAN", "program": "our DFT code", "energy_above_hull_meV_per_atom": 2, "magnetic_order": "none"}, "notes_on_the_results": {"notes": ["The highest energy at which Cs 5p holds most of the states is −4.75 eV, and the next band begins 3.60 eV above that. The highest energy at which K 3p holds most of the states is −10.75 eV, and the next band begins 4.15 eV above that.", "The rest of the states lies in shells that aren't named, such as most elements' outer s, or in no orbital, as between the atoms. At the conduction-band bottom it is so large that the named shells are a poor description. Most metals' empty p shells aren't projected on, so their neighbours' counts and shares take in part of that weight."]}, "run_times": {"this_property": ["Our DFT code, r²SCAN single point with density of states (12 atoms, 6×6×6 k-mesh, 13×13×13 k-mesh for the density of states): 7 s on 16 vCPUs (AMD EPYC)."]}}